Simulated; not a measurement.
{"formula": "PdSiSe3", "space_group": "C2/m", "property": "band gap under pressure", "method": {"name": "r²SCAN+rVV10, from cells of slightly less and more volume with the shape and atoms relaxed, at 0 K", "program": "dft", "known_error": "In our tests of r²SCAN on nine mostly stiff crystals without moments, the gap's dE/d ln V was on average 1.0 eV from the measured one and its dE/dP 7 meV per GPa, though a soft crystal's error per GPa can be many times that."}, "notes": ["Its molecules, chains or layers are only weakly bound to one another, so the modulus, and any slope per GPa, is rough.", "The remaining notes are on the crystal's structure and ground state.", "The gap in r²SCAN+rVV10 is typically 20 to 30% too narrow, by our tests."], "structure": {"cell": {"a": 14.609, "b": 3.579, "c": 9.484, "beta": 105.62}, "sites": [["Pd", "4i", 0.1099, 0, 0.4716], ["Si", "4i", 0.4145, 0, 0.1965], ["Se", "4i", 0.1286, 0, 0.9604], ["Se", "4i", 0.3211, 0, 0.3549], ["Se", "4i", 0.4241, 0, 0.7116]], "relaxed_in": "r²SCAN+rVV10", "starting_structure": "a calculated one, made by putting other elements into a structure from the Materials Project or the Crystallography Open Database and relaxing it with the learned potential PET-OMat"}, "values": {"gap_slope_with_pressure_meV_per_GPa": -131, "gap_slope_with_log_volume_eV": 2.82, "least_direct_gap_slope_with_log_volume_eV": 3.08, "hydrostatic_bulk_modulus_GPa": 21.4}, "ground_state": {"method": "r²SCAN+rVV10", "program": "dft", "energy_above_hull_meV_per_atom": 0, "band_gap_eV": 1.13, "magnetic_order": "none"}, "notes_on_the_results": {"notes": ["With 2% less and more volume (steps of 0.02 in ln V), and the shape and atoms relaxed, the pressure changes by +0.48 and −0.38 GPa, which is a bulk modulus of 21.4 GPa. Each 1% of volume changes a by 0.41%, b by 0.07% and c by 0.50%, and the angles too.", "The r²SCAN+rVV10 gap changes by −56 meV when squeezed and by +56 meV when stretched, so dE/d ln V is 2.82 eV and dE/dP is −131.4 meV per GPa.", "The least direct gap changes by −61 meV when squeezed and by +62 meV when stretched, so its dE/d ln V is 3.08 eV and its dE/dP is −143.6 meV per GPa."]}, "run_times": {"this_property": ["r²SCAN+rVV10 relaxation in a fixed cell, 9 runs (10 atoms, 180 k-points): from 10 s (1 step) to 29 s (6 steps) on 16 vCPUs (AMD EPYC), summing to 3.0 min.", "r²SCAN+rVV10 single point with band energies, 3 runs (10 atoms, 60 k-points, bands at 53 k-points): 8 to 9 s each on 16 vCPUs (AMD EPYC), summing to 25 s.", "Together these used 54 vCPU-minutes."]}}